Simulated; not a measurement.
{"formula": "C13H18N4O2", "space_group": "P-1", "property": "Bader charges", "method": {"name": "r²SCAN+rVV10, with Bader's analysis of the density", "program": "our DFT code", "known_error": "In our tests on over 100 crystals, our DFT code's and VASP's mean charges of an element differed by 0.01 e in the median, and by about 0.3 e at most, in perchlorates, where our DFT code's match a calculation with all the electrons."}, "notes": ["Sites are numbered by element in the order of the structure's list, and are given only where an element's atoms differ by 0.05 e or more.", "A Bader charge is not an oxidation state: in a salt it's usually smaller, and in an alloy it also counts how the atoms share the space.", "Our own script averages the atoms' charges, and gives any maximum of the density on a bond between two like atoms of a non-metal or metalloid to those atoms.", "The remaining notes are on the crystal's structure and ground state.", "In a crystal of molecules, the gap in r²SCAN+rVV10 was typically 35 to 45% narrower than by G₀W₀ in our tests."], "values": {"mean_charges_e": {"C": 0.34, "H": 0.06, "O": -1.19, "N": -0.8}, "charges_of_unlike_sites_e": {"C1": 0.41, "C2": -0.04, "C3": 0.5, "C4": 0.41, "C5": -0.01, "C6": 1.66, "C7": -0.01, "C8": 0.35, "C9": 0.33, "C10": 0.51, "C11": 0.0, "C12": 0.4, "C13": -0.03, "H1": 0.07, "H2": 0.08, "H3": 0.05, "H4": 0.04, "H5": 0.08, "H6": 0.04, "H7": 0.02, "H8": 0.09, "H9": 0.04, "H10": 0.05, "H11": 0.02, "H12": 0.16, "H13": 0.07, "H14": 0.05, "H15": 0.06, "H16": 0.12, "H17": 0.04, "H18": 0.04, "O1": -1.15, "O2": -1.23, "N1": -0.72, "N2": -0.88, "N3": -0.73, "N4": -0.88}, "mean_basin_volumes_Å3": {"C": 8.9, "H": 6.2, "O": 16.5, "N": 12.3}}, "structure": {"cell": {"a": 7.64, "b": 9.395, "c": 9.617, "alpha": 71.02, "beta": 76.61, "gamma": 75.51}, "sites": [["C", "2i", 0.0225, 0.0774, 0.2877], ["C", "2i", 0.0069, 0.3119, 0.6255], ["C", "2i", 0.1107, 0.7074, 0.236], ["C", "2i", 0.1772, 0.2304, 0.6582], ["C", "2i", 0.2226, 0.0337, 0.3007], ["C", "2i", 0.2234, 0.7151, 0.6989], ["C", "2i", 0.2317, 0.421, 1.0116], ["C", "2i", 0.2775, 0.5549, 0.6792], ["C", "2i", 0.2916, 0.0662, 0.8948], ["C", "2i", 0.306, 0.651, 0.2036], ["C", "2i", 0.3566, 0.2057, 0.5609], ["C", "2i", 0.4086, 0.4028, 0.9097], ["C", "2i", 0.4181, 0.6723, 0.0625], ["H", "2i", -0.0017, 0.0849, 0.1777], ["H", "2i", 0.0257, 0.6247, 0.4835], ["H", "2i", 0.0563, 1.0032, 0.6289], ["H", "2i", 0.1389, 0.3553, 0.9996], ["H", "2i", 0.1576, 0.5004, 0.7162], ["H", "2i", 0.1623, 0.5409, 0.991], ["H", "2i", 0.2438, 0.0264, 0.4114], ["H", "2i", 0.2213, -0.0045, 0.9952], ["H", "2i", 0.2774, 0.9215, 0.2813], ["H", "2i", 0.2552, 0.3812, 0.1266], ["H", "2i", 0.3002, 0.1162, 0.2186], ["H", "2i", 0.324, 0.5632, 0.5605], ["H", "2i", 0.3443, 0.2652, 0.4449], ["H", "2i", 0.3737, 0.1299, 0.923], ["H", "2i", 0.3809, -0.008, 0.8302], ["H", "2i", 0.3778, 0.7299, 0.9548], ["H", "2i", 0.4086, 0.0835, 0.5719], ["H", "2i", 0.4595, 0.2494, 0.5895], ["O", "2i", 0.0469, 0.7715, 0.6888], ["O", "2i", 0.3257, 0.7826, 0.7205], ["N", "2i", 0.0193, 0.7951, 0.1244], ["N", "2i", 0.1547, 0.1685, 0.8083], ["N", "2i", 0.4033, 0.5687, 0.3126], ["N", "2i", 0.4231, 0.4619, 0.7592]], "relaxed_in": "r²SCAN+rVV10", "starting_structure": "a measured one from the Crystallography Open Database"}, "ground_state": {"method": "r²SCAN+rVV10", "program": "our DFT code", "energy_above_hull_meV_per_atom": 189, "magnetic_order": "none"}, "notes_on_the_results": {"notes": ["The remaining notes are on the crystal's structure and ground state.", "Its volume ends 8% smaller than in the measured structure from which it began. The calculation leaves out thermal and zero-point expansion."]}, "run_times": {"this_property": ["Our DFT code, r²SCAN+rVV10 single point with Bader charges (74 atoms, 64 k-points): 61 s on 16 vCPUs (Intel Xeon)."]}}